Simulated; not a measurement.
{"formula": "CeFeSi", "space_group": "P4/nmm", "property": "magnetic moments under pressure", "method": {"name": "r²SCAN, from cells of slightly less and more volume with the shape and atoms relaxed, at 0 K", "program": "dft", "known_error": "In our tests of r²SCAN on three strongly magnetic metals, the net moment's fall with pressure was within 12% of the measured one in two of them, but three times too small in YFe₂, and in 29 crystals whose d ln m/d ln V was 1 or more, another meta-GGA found no magnetic order in half, and typically differed by a factor of two in the rest."}, "notes": ["The remaining notes are on the crystal's structure and ground state.", "A real form can lie above another if it is made at high pressure or temperature. DFT can also misrank two forms, as r²SCAN puts rutile above anatase, and hcp Co above bcc.", "r²SCAN leaves the 4f electron of trivalent Ce at the Fermi level, which can make an insulator a metal. A partly filled 4f shell has several states in r²SCAN, and a calculation can end in one that is up to 0.1 eV per atom above the lowest. r²SCAN puts the magnetic metals Cr, Fe and Co too low in energy beside many of their compounds, so one that has been made can seem unstable, most of all where that element is among its competing phases.", "r²SCAN can give a metal moments that are too large, or that the real one lacks, and can choose the wrong order."], "caution": "The crystal's structure or ground state is in some doubt; see the notes after the results.", "structure": {"origin_choice": 2, "cell": {"a": 4.106, "c": 6.709}, "sites": [["Ce", "2c", 0.25, 0.25, 0.315], ["Fe", "2a", 0.75, 0.25, 0], ["Si", "2c", 0.25, 0.25, 0.8278]], "relaxed_in": "r²SCAN", "starting_structure": "a calculated one from the Materials Project"}, "values": {"log_moment_slope_with_log_volume": 3.41, "hydrostatic_bulk_modulus_GPa": 57.6}, "ground_state": {"method": "r²SCAN", "program": "dft", "energy_above_hull_meV_per_atom": 29, "magnetic_order": "antiferromagnetic"}, "notes_on_the_results": {"notes": ["With 2% less and more volume (steps of 0.02 in ln V), and the shape and atoms relaxed, in the same magnetic order, the pressure changes by +1.18 and −1.12 GPa, which is a bulk modulus of 57.6 GPa. Each 1% of volume changes a by 0.31% and c by 0.38%.", "The integral of the spin density's size, which is 0.88 μB per atom, changes by −7.26% when squeezed and by +6.37% when stretched, so d ln m/d ln V is 3.41.", "The remaining notes are on the crystal's structure and ground state.", "Another structure of this formula, one from Alexandria in space group C2/m, lies 10 meV per atom below the crystal.", "In its magnetic order, a distortion strains the crystal by up to 0.5% and shifts atoms by up to 0.02 Å, which is averaged out in the structure that is given."]}, "run_times": {"this_property": ["r²SCAN relaxation in a fixed cell, 8 runs (12 atoms, 420 k-points, spin-polarised): from 57 s (1 step) to 2.1 min (4 steps) on 16 vCPUs (AMD EPYC), summing to 13 min."]}}